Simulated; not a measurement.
{"series": "recombinative desorption, as the reaction changes (crystal: Si; face: (110); cover of the other sites: H; site: two bonded surface atoms)", "what_changes": "the reaction", "about": "These values are gathered from the members' own records, and the series may have further members that aren't given here. A pair of members is compared in the methods that have both. The methods disagree on it if two put it in opposite orders, each by more than any stated margin, and it's otherwise too close to tell if one is within that margin. Signs are counted likewise. A percentage is null where the mean size is within the margin. Agreement between methods doesn't show that they're right.", "quantities": [{"quantity": "the barrier from the lowest earlier minimum on the surface to the saddle, in eV", "methods_and_checks": [{"for": ["Br* + H* → HBr(g), at two bonded surface atoms (Si–Br and Si–H)", "CH₃* + H* → CH₄(g), at two bonded surface atoms (Si–CH₃ and Si–H)", "Cl* + H* → HCl(g), at two bonded surface atoms (Si–Cl and Si–H)", "F* + H* → HF(g), at two bonded surface atoms (Si–F and Si–H)", "H* + H* → H₂(g), at two bonded surface atoms (Si–H and Si–H)"], "about": "Plane-wave PAW DFT on slabs in the DFT code, with no zero-point terms. A learned potential proposed the structures, r²SCAN+rVV10 converged them, and any other method is a single point on those. This sort of step missed our check against measurements. Against 6 measured barriers to the desorption of H₂ from Si, Ge and diamond, and of HCl and HBr from Ge, with zero-point terms added and the lowest of our mechanisms for each, r²SCAN+rVV10 was off by 0.33 eV on average (15% of their mean size), and too high in 4. On the same structures the error was 0.34 eV (15%) in HSE06-D3(BJ), 0.43 eV (19%) in rev-vdW-DF2, 0.49 eV (21%) in RPBE. Of 8 differences over 0.3 eV between those cases, r²SCAN+rVV10 had the right sign in 8, and was off by 0.63 eV (39%) on average. Most of the references rest on desorption peaks with an assumed prefactor, and are uncertain by about 15%. The largest misses, on diamond, are each for one mechanism. RPBE has no dispersion term, so can put a state that dispersion binds, as it does a large adsorbed molecule, far too high. The methods' agreement is therefore also counted without it. A value “on a cluster” is a hybrid's on the slab, corrected to the named method on a cluster that is cut from it, and so isn't independent of that hybrid's."}, {"for": ["I* + H* → HI(g), at two bonded surface atoms (Si–I and Si–H)"], "about": "Plane-wave PAW DFT on slabs in the DFT code, with no zero-point terms. A learned potential proposed the structures, r²SCAN+rVV10 converged them, and any other method is a single point on those. This sort of step missed our check against measurements. Against 6 measured barriers to the desorption of H₂ from Si, Ge and diamond, and of HCl and HBr from Ge, with zero-point terms added and the lowest of our mechanisms for each, r²SCAN+rVV10 was off by 0.33 eV on average (15% of their mean size), and too high in 4. On the same structures the error was 0.34 eV (15%) in HSE06-D3(BJ), 0.43 eV (19%) in rev-vdW-DF2, 0.49 eV (21%) in RPBE. Of 8 differences over 0.3 eV between those cases, r²SCAN+rVV10 had the right sign in 8, and was off by 0.63 eV (39%) on average. Most of the references rest on desorption peaks with an assumed prefactor, and are uncertain by about 15%. The largest misses, on diamond, are each for one mechanism. RPBE has no dispersion term, so can put a state that dispersion binds, as it does a large adsorbed molecule, far too high. The methods' agreement is therefore also counted without it."}], "members": [{"member": "Br* + H* → HBr(g), at two bonded surface atoms (Si–Br and Si–H)", "note": "Its own record lists a doubt. Its saddle is very loose, or another motion's.", "r²SCAN+rVV10": 2.89, "CCSD(T) on a cluster": 3.01, "HSE06-D3(BJ)": 2.83, "rev-vdW-DF2": 2.62, "RPBE": 2.41, "ωB97M-V on a cluster": 3.02}, {"member": "CH₃* + H* → CH₄(g), at two bonded surface atoms (Si–CH₃ and Si–H)", "r²SCAN+rVV10": 2.98, "CCSD(T) on a cluster": 3.26, "HSE06-D3(BJ)": 3.0, "rev-vdW-DF2": 2.84, "RPBE": 2.87, "ωB97M-V on a cluster": 3.26}, {"member": "Cl* + H* → HCl(g), at two bonded surface atoms (Si–Cl and Si–H)", "r²SCAN+rVV10": 2.82, "CCSD(T) on a cluster": 2.89, "HSE06-D3(BJ)": 2.74, "rev-vdW-DF2": 2.58, "RPBE": 2.55, "ωB97M-V on a cluster": 2.85}, {"member": "F* + H* → HF(g), at two bonded surface atoms (Si–F and Si–H)", "r²SCAN+rVV10": 3.09, "CCSD(T) on a cluster": 3.24, "HSE06-D3(BJ)": 3.01, "rev-vdW-DF2": 2.89, "RPBE": 2.9, "ωB97M-V on a cluster": 3.15}, {"member": "H* + H* → H₂(g), at two bonded surface atoms (Si–H and Si–H)", "r²SCAN+rVV10": 2.85, "CCSD(T) on a cluster": 3.08, "HSE06-D3(BJ)": 2.83, "rev-vdW-DF2": 2.7, "RPBE": 2.72, "ωB97M-V on a cluster": 3.05}, {"member": "I* + H* → HI(g), at two bonded surface atoms (Si–I and Si–H)", "note": "Its own record lists a doubt.", "r²SCAN+rVV10": 2.98, "HSE06-D3(BJ)": 2.96, "rev-vdW-DF2": 2.73, "RPBE": 2.6}], "agreement": {"margin": 0.03, "all methods but CCSD(T) on a cluster and RPBE and ωB97M-V on a cluster": {"on_each_member's_sign": {"agree": 6, "disagree": 0}, "on_each_pair's_order": {"agree": 10, "disagree": 1, "too_close_to_tell": 4}}, "all methods": {"on_each_member's_sign": {"agree": 6, "disagree": 0}, "on_each_pair's_order": {"agree": 9, "disagree": 4, "too_close_to_tell": 2}}, "HSE06-D3(BJ) against r²SCAN+rVV10": {"on_each_member's_sign": {"agree": 6, "disagree": 0}, "on_each_pair's_order": {"agree": 11, "disagree": 0, "too_close_to_tell": 4}, "mean_difference": -0.04, "mean_absolute_difference_as_percent_of_the_mean_size": 1.6, "mean_absolute_difference_in_changes_between_members_as_percent_of_their_mean_size": 39.3}, "rev-vdW-DF2 against r²SCAN+rVV10": {"on_each_member's_sign": {"agree": 6, "disagree": 0}, "on_each_pair's_order": {"agree": 11, "disagree": 1, "too_close_to_tell": 3}, "mean_difference": -0.208, "mean_absolute_difference_as_percent_of_the_mean_size": 7.1, "mean_absolute_difference_in_changes_between_members_as_percent_of_their_mean_size": 54.1}, "RPBE against r²SCAN+rVV10": {"on_each_member's_sign": {"agree": 6, "disagree": 0}, "on_each_pair's_order": {"agree": 9, "disagree": 3, "too_close_to_tell": 3}, "mean_difference": -0.26, "mean_absolute_difference_as_percent_of_the_mean_size": 8.9, "mean_absolute_difference_in_changes_between_members_as_percent_of_their_mean_size": 146.4}, "CCSD(T) on a cluster against r²SCAN+rVV10": {"on_each_member's_sign": {"agree": 5, "disagree": 0}, "on_each_pair's_order": {"agree": 7, "disagree": 1, "too_close_to_tell": 2}, "mean_difference": 0.17, "mean_absolute_difference_as_percent_of_the_mean_size": 5.8, "mean_absolute_difference_in_changes_between_members_as_percent_of_their_mean_size": 79.1}, "ωB97M-V on a cluster against r²SCAN+rVV10": {"on_each_member's_sign": {"agree": 5, "disagree": 0}, "on_each_pair's_order": {"agree": 7, "disagree": 1, "too_close_to_tell": 2}, "mean_difference": 0.14, "mean_absolute_difference_as_percent_of_the_mean_size": 4.8, "mean_absolute_difference_in_changes_between_members_as_percent_of_their_mean_size": 95.5}}}, {"quantity": "the largest rise on the whole way from the reactants to the products, any desorption included, in eV", "methods_and_checks": [{"for": ["Br* + H* → HBr(g), at two bonded surface atoms (Si–Br and Si–H)", "CH₃* + H* → CH₄(g), at two bonded surface atoms (Si–CH₃ and Si–H)", "Cl* + H* → HCl(g), at two bonded surface atoms (Si–Cl and Si–H)", "F* + H* → HF(g), at two bonded surface atoms (Si–F and Si–H)", "H* + H* → H₂(g), at two bonded surface atoms (Si–H and Si–H)"], "about": "Plane-wave PAW DFT on slabs in the DFT code, with no zero-point terms. A learned potential proposed the structures, r²SCAN+rVV10 converged them, and any other method is a single point on those. This sort of step missed our check against measurements. Against 6 measured barriers to the desorption of H₂ from Si, Ge and diamond, and of HCl and HBr from Ge, with zero-point terms added and the lowest of our mechanisms for each, r²SCAN+rVV10 was off by 0.33 eV on average (15% of their mean size), and too high in 4. On the same structures the error was 0.34 eV (15%) in HSE06-D3(BJ), 0.43 eV (19%) in rev-vdW-DF2, 0.49 eV (21%) in RPBE. Of 8 differences over 0.3 eV between those cases, r²SCAN+rVV10 had the right sign in 8, and was off by 0.63 eV (39%) on average. Most of the references rest on desorption peaks with an assumed prefactor, and are uncertain by about 15%. The largest misses, on diamond, are each for one mechanism. RPBE has no dispersion term, so can put a state that dispersion binds, as it does a large adsorbed molecule, far too high. The methods' agreement is therefore also counted without it. A value “on a cluster” is a hybrid's on the slab, corrected to the named method on a cluster that is cut from it, and so isn't independent of that hybrid's."}, {"for": ["I* + H* → HI(g), at two bonded surface atoms (Si–I and Si–H)"], "about": "Plane-wave PAW DFT on slabs in the DFT code, with no zero-point terms. A learned potential proposed the structures, r²SCAN+rVV10 converged them, and any other method is a single point on those. This sort of step missed our check against measurements. Against 6 measured barriers to the desorption of H₂ from Si, Ge and diamond, and of HCl and HBr from Ge, with zero-point terms added and the lowest of our mechanisms for each, r²SCAN+rVV10 was off by 0.33 eV on average (15% of their mean size), and too high in 4. On the same structures the error was 0.34 eV (15%) in HSE06-D3(BJ), 0.43 eV (19%) in rev-vdW-DF2, 0.49 eV (21%) in RPBE. Of 8 differences over 0.3 eV between those cases, r²SCAN+rVV10 had the right sign in 8, and was off by 0.63 eV (39%) on average. Most of the references rest on desorption peaks with an assumed prefactor, and are uncertain by about 15%. The largest misses, on diamond, are each for one mechanism. RPBE has no dispersion term, so can put a state that dispersion binds, as it does a large adsorbed molecule, far too high. The methods' agreement is therefore also counted without it."}], "members": [{"member": "Br* + H* → HBr(g), at two bonded surface atoms (Si–Br and Si–H)", "note": "Its own record lists a doubt.", "r²SCAN+rVV10": 3.17, "CCSD(T) on a cluster": 3.17, "HSE06-D3(BJ)": 3.17, "rev-vdW-DF2": 2.9, "RPBE": 2.45, "ωB97M-V on a cluster": 3.22}, {"member": "CH₃* + H* → CH₄(g), at two bonded surface atoms (Si–CH₃ and Si–H)", "r²SCAN+rVV10": 2.98, "CCSD(T) on a cluster": 3.26, "HSE06-D3(BJ)": 3.0, "rev-vdW-DF2": 2.84, "RPBE": 2.87, "ωB97M-V on a cluster": 3.26}, {"member": "Cl* + H* → HCl(g), at two bonded surface atoms (Si–Cl and Si–H)", "r²SCAN+rVV10": 3.12, "CCSD(T) on a cluster": 3.07, "HSE06-D3(BJ)": 3.06, "rev-vdW-DF2": 2.85, "RPBE": 2.55, "ωB97M-V on a cluster": 3.14}, {"member": "F* + H* → HF(g), at two bonded surface atoms (Si–F and Si–H)", "r²SCAN+rVV10": 3.31, "CCSD(T) on a cluster": 3.24, "HSE06-D3(BJ)": 3.08, "rev-vdW-DF2": 3.01, "RPBE": 2.9, "ωB97M-V on a cluster": 3.26}, {"member": "H* + H* → H₂(g), at two bonded surface atoms (Si–H and Si–H)", "r²SCAN+rVV10": 2.85, "CCSD(T) on a cluster": 3.08, "HSE06-D3(BJ)": 2.83, "rev-vdW-DF2": 2.7, "RPBE": 2.72, "ωB97M-V on a cluster": 3.05}, {"member": "I* + H* → HI(g), at two bonded surface atoms (Si–I and Si–H)", "note": "Its own record lists a doubt.", "r²SCAN+rVV10": 3.16, "HSE06-D3(BJ)": 3.29, "rev-vdW-DF2": 3.1, "RPBE": 2.6}], "agreement": {"margin": 0.03, "all methods but CCSD(T) on a cluster and RPBE and ωB97M-V on a cluster": {"on_each_member's_sign": {"agree": 6, "disagree": 0}, "on_each_pair's_order": {"agree": 10, "disagree": 2, "too_close_to_tell": 3}}, "all methods": {"on_each_member's_sign": {"agree": 6, "disagree": 0}, "on_each_pair's_order": {"agree": 3, "disagree": 9, "too_close_to_tell": 3}}, "HSE06-D3(BJ) against r²SCAN+rVV10": {"on_each_member's_sign": {"agree": 6, "disagree": 0}, "on_each_pair's_order": {"agree": 11, "disagree": 2, "too_close_to_tell": 2}, "mean_difference": -0.0267, "mean_absolute_difference_as_percent_of_the_mean_size": 2.5, "mean_absolute_difference_in_changes_between_members_as_percent_of_their_mean_size": 70.8}, "rev-vdW-DF2 against r²SCAN+rVV10": {"on_each_member's_sign": {"agree": 6, "disagree": 0}, "on_each_pair's_order": {"agree": 12, "disagree": 1, "too_close_to_tell": 2}, "mean_difference": -0.198, "mean_absolute_difference_as_percent_of_the_mean_size": 6.4, "mean_absolute_difference_in_changes_between_members_as_percent_of_their_mean_size": 58.8}, "RPBE against r²SCAN+rVV10": {"on_each_member's_sign": {"agree": 6, "disagree": 0}, "on_each_pair's_order": {"agree": 6, "disagree": 7, "too_close_to_tell": 2}, "mean_difference": -0.417, "mean_absolute_difference_as_percent_of_the_mean_size": 13.4, "mean_absolute_difference_in_changes_between_members_as_percent_of_their_mean_size": 155.3}, "CCSD(T) on a cluster against r²SCAN+rVV10": {"on_each_member's_sign": {"agree": 5, "disagree": 0}, "on_each_pair's_order": {"agree": 6, "disagree": 2, "too_close_to_tell": 2}, "mean_difference": 0.078, "mean_absolute_difference_as_percent_of_the_mean_size": 4.1, "mean_absolute_difference_in_changes_between_members_as_percent_of_their_mean_size": 88.3}, "ωB97M-V on a cluster against r²SCAN+rVV10": {"on_each_member's_sign": {"agree": 5, "disagree": 0}, "on_each_pair's_order": {"agree": 7, "disagree": 2, "too_close_to_tell": 1}, "mean_difference": 0.1, "mean_absolute_difference_as_percent_of_the_mean_size": 3.9, "mean_absolute_difference_in_changes_between_members_as_percent_of_their_mean_size": 75.7}}}, {"quantity": "the reaction energy, in eV", "methods_and_checks": [{"for": ["Br* + H* → HBr(g), at two bonded surface atoms (Si–Br and Si–H)", "CH₃* + H* → CH₄(g), at two bonded surface atoms (Si–CH₃ and Si–H)", "Cl* + H* → HCl(g), at two bonded surface atoms (Si–Cl and Si–H)", "F* + H* → HF(g), at two bonded surface atoms (Si–F and Si–H)", "H* + H* → H₂(g), at two bonded surface atoms (Si–H and Si–H)"], "about": "Plane-wave PAW DFT on slabs in the DFT code, with no zero-point terms. A learned potential proposed the structures, r²SCAN+rVV10 converged them, and any other method is a single point on those. This sort of step missed our check against measurements. Against 6 measured barriers to the desorption of H₂ from Si, Ge and diamond, and of HCl and HBr from Ge, with zero-point terms added and the lowest of our mechanisms for each, r²SCAN+rVV10 was off by 0.33 eV on average (15% of their mean size), and too high in 4. On the same structures the error was 0.34 eV (15%) in HSE06-D3(BJ), 0.43 eV (19%) in rev-vdW-DF2, 0.49 eV (21%) in RPBE. Of 8 differences over 0.3 eV between those cases, r²SCAN+rVV10 had the right sign in 8, and was off by 0.63 eV (39%) on average. Most of the references rest on desorption peaks with an assumed prefactor, and are uncertain by about 15%. The largest misses, on diamond, are each for one mechanism. RPBE has no dispersion term, so can put a state that dispersion binds, as it does a large adsorbed molecule, far too high. The methods' agreement is therefore also counted without it. A value “on a cluster” is a hybrid's on the slab, corrected to the named method on a cluster that is cut from it, and so isn't independent of that hybrid's."}, {"for": ["I* + H* → HI(g), at two bonded surface atoms (Si–I and Si–H)"], "about": "Plane-wave PAW DFT on slabs in the DFT code, with no zero-point terms. A learned potential proposed the structures, r²SCAN+rVV10 converged them, and any other method is a single point on those. This sort of step missed our check against measurements. Against 6 measured barriers to the desorption of H₂ from Si, Ge and diamond, and of HCl and HBr from Ge, with zero-point terms added and the lowest of our mechanisms for each, r²SCAN+rVV10 was off by 0.33 eV on average (15% of their mean size), and too high in 4. On the same structures the error was 0.34 eV (15%) in HSE06-D3(BJ), 0.43 eV (19%) in rev-vdW-DF2, 0.49 eV (21%) in RPBE. Of 8 differences over 0.3 eV between those cases, r²SCAN+rVV10 had the right sign in 8, and was off by 0.63 eV (39%) on average. Most of the references rest on desorption peaks with an assumed prefactor, and are uncertain by about 15%. The largest misses, on diamond, are each for one mechanism. RPBE has no dispersion term, so can put a state that dispersion binds, as it does a large adsorbed molecule, far too high. The methods' agreement is therefore also counted without it."}], "members": [{"member": "Br* + H* → HBr(g), at two bonded surface atoms (Si–Br and Si–H)", "note": "Its own record lists a doubt.", "r²SCAN+rVV10": 3.17, "CCSD(T) on a cluster": 3.17, "HSE06-D3(BJ)": 3.17, "rev-vdW-DF2": 2.9, "RPBE": 2.45, "ωB97M-V on a cluster": 3.22}, {"member": "CH₃* + H* → CH₄(g), at two bonded surface atoms (Si–CH₃ and Si–H)", "r²SCAN+rVV10": 1.96, "CCSD(T) on a cluster": 1.95, "HSE06-D3(BJ)": 1.93, "rev-vdW-DF2": 1.73, "RPBE": 1.31, "ωB97M-V on a cluster": 2.0}, {"member": "Cl* + H* → HCl(g), at two bonded surface atoms (Si–Cl and Si–H)", "r²SCAN+rVV10": 3.12, "CCSD(T) on a cluster": 3.07, "HSE06-D3(BJ)": 3.06, "rev-vdW-DF2": 2.85, "RPBE": 2.44, "ωB97M-V on a cluster": 3.14}, {"member": "F* + H* → HF(g), at two bonded surface atoms (Si–F and Si–H)", "r²SCAN+rVV10": 3.31, "CCSD(T) on a cluster": 3.19, "HSE06-D3(BJ)": 3.08, "rev-vdW-DF2": 3.01, "RPBE": 2.72, "ωB97M-V on a cluster": 3.26}, {"member": "H* + H* → H₂(g), at two bonded surface atoms (Si–H and Si–H)", "r²SCAN+rVV10": 2.28, "CCSD(T) on a cluster": 2.27, "HSE06-D3(BJ)": 2.25, "rev-vdW-DF2": 2.02, "RPBE": 1.88, "ωB97M-V on a cluster": 2.32}, {"member": "I* + H* → HI(g), at two bonded surface atoms (Si–I and Si–H)", "note": "Its own record lists a doubt.", "r²SCAN+rVV10": 3.16, "HSE06-D3(BJ)": 3.29, "rev-vdW-DF2": 3.1, "RPBE": 2.57}], "agreement": {"margin": 0.03, "all methods but CCSD(T) on a cluster and RPBE and ωB97M-V on a cluster": {"on_each_member's_sign": {"agree": 6, "disagree": 0}, "on_each_pair's_order": {"agree": 11, "disagree": 2, "too_close_to_tell": 2}}, "all methods": {"on_each_member's_sign": {"agree": 6, "disagree": 0}, "on_each_pair's_order": {"agree": 10, "disagree": 2, "too_close_to_tell": 3}}, "HSE06-D3(BJ) against r²SCAN+rVV10": {"on_each_member's_sign": {"agree": 6, "disagree": 0}, "on_each_pair's_order": {"agree": 11, "disagree": 2, "too_close_to_tell": 2}, "mean_difference": -0.0367, "mean_absolute_difference_as_percent_of_the_mean_size": 2.8, "mean_absolute_difference_in_changes_between_members_as_percent_of_their_mean_size": 20.9}, "rev-vdW-DF2 against r²SCAN+rVV10": {"on_each_member's_sign": {"agree": 6, "disagree": 0}, "on_each_pair's_order": {"agree": 13, "disagree": 1, "too_close_to_tell": 1}, "mean_difference": -0.232, "mean_absolute_difference_as_percent_of_the_mean_size": 8.2, "mean_absolute_difference_in_changes_between_members_as_percent_of_their_mean_size": 14.1}, "RPBE against r²SCAN+rVV10": {"on_each_member's_sign": {"agree": 6, "disagree": 0}, "on_each_pair's_order": {"agree": 13, "disagree": 0, "too_close_to_tell": 2}, "mean_difference": -0.605, "mean_absolute_difference_as_percent_of_the_mean_size": 21.4, "mean_absolute_difference_in_changes_between_members_as_percent_of_their_mean_size": 20.4}, "CCSD(T) on a cluster against r²SCAN+rVV10": {"on_each_member's_sign": {"agree": 5, "disagree": 0}, "on_each_pair's_order": {"agree": 9, "disagree": 0, "too_close_to_tell": 1}, "mean_difference": -0.038, "mean_absolute_difference_as_percent_of_the_mean_size": 1.4, "mean_absolute_difference_in_changes_between_members_as_percent_of_their_mean_size": 7.8}, "ωB97M-V on a cluster against r²SCAN+rVV10": {"on_each_member's_sign": {"agree": 5, "disagree": 0}, "on_each_pair's_order": {"agree": 10, "disagree": 0}, "mean_difference": 0.02, "mean_absolute_difference_as_percent_of_the_mean_size": 1.4, "mean_absolute_difference_in_changes_between_members_as_percent_of_their_mean_size": 6.1}}}]}